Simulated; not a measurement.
{"formula": "Ir2PdGa3", "space_group": "P4/mmm", "property": "Bader charges", "method": {"name": "r²SCAN, with Bader's analysis of the density", "program": "our DFT code", "known_error": "In our tests on over 100 crystals, our DFT code's and VASP's mean charges of an element differed by 0.01 e in the median, and by about 0.3 e at most, in perchlorates, where our DFT code's match a calculation with all the electrons."}, "notes": ["Sites are numbered by element in the order of the structure's list, and are given only where an element's atoms differ by 0.05 e or more.", "A Bader charge is not an oxidation state: in a salt it's usually smaller, and in an alloy it also counts how the atoms share the space.", "Our own script averages the atoms' charges, and gives any maximum of the density on a bond between two like atoms of a non-metal or metalloid to those atoms.", "Electrons between the atoms, as in an electride, count as an atom's unless the density has a maximum there.", "The values leave out spin–orbit coupling."], "values": {"mean_charges_e": {"Ir": -0.9, "Pd": -0.5, "Ga": 0.77}, "charges_of_unlike_sites_e": {"Ga1": 0.86, "Ga2": 0.72}, "mean_basin_volumes_Å3": {"Ir": 18.0, "Pd": 16.7, "Ga": 10.7}}, "structure": {"cell": {"a": 2.914, "c": 9.978}, "sites": [["Ir", "2g", 0, 0, 0.3354], ["Pd", "1a", 0, 0, 0], ["Ga", "1d", 0.5, 0.5, 0.5], ["Ga", "2h", 0.5, 0.5, 0.1741]], "relaxed_in": "r²SCAN", "starting_structure": "a calculated one from the Alexandria database"}, "ground_state": {"method": "r²SCAN", "program": "our DFT code", "energy_above_hull_meV_per_atom": 31, "magnetic_order": "none"}, "run_times": {"this_property": ["Our DFT code, r²SCAN single point with Bader charges (6 atoms, 1,014 k-points): 17 s on 4 vCPUs (AMD EPYC)."]}}